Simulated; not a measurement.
{"series": "Knocking O, kicked with any ligands of its own, off α-quartz SiO₂(0001) with 9.7 geminal silanols per nm², along the normal, after a modification (added HF)", "what_changes": "the coverage, and with it the site", "about": "These values are gathered from the members' own records, and the series may have further members that aren't given here. A pair of members is compared in the methods that have both. The methods disagree on it if two put it in opposite orders, each by more than any stated margin, and it's otherwise too close to tell if one is within that margin. Signs are counted likewise. A percentage is null where the mean size is within the margin. Agreement between methods doesn't show that they're right.", "quantities": [{"quantity": "the least kick that takes it off, in eV", "methods_and_checks": ["Molecular dynamics in r²SCAN in VASP, on few k-points, with each threshold found to within 3%. Where surfaces are compared, each has one site, chosen for its few bonds to the host, and beside a foreign atom if any is. It needn't be the easiest site. A group's atoms all get the same velocity, and the threshold for a recoil of just one of them could be quite different. A sample was searched again in other functionals. Three thresholds in r²SCAN were checked against electron-beam damage. A threshold's largest part is the energy to free an atom, which was checked by 24 elements' cohesive energies, without zero-point or spin–orbit terms. In r²SCAN those are a mean of 0.36 eV (6%) off, and the differences between elements 0.51 eV (25%), of which 94% have the right sign. The three thresholds meet the marks that were set beforehand, and those differences miss theirs, of 20%. Neither check has a surface of this sort, so it's unchecked."], "members": [{"member": "none: OH from atom 119, with 1 bond to Si", "r²SCAN": 7.83}, {"member": "1 in the cell, or 0.7 per nm²: H₂O from atom 133, with 0 bonds to the rest", "note": "Its own record lists doubts.", "r²SCAN": 0.785}]}, {"quantity": "the frozen removal energy, in eV", "methods_and_checks": ["In VASP, on few k-points. The energy to take the kicked atoms far away with every atom frozen, theirs and the slab's, as single points on the r²SCAN structure. The slab and the free atoms are each neutral, and each the lowest that a few starting spins led to. The other methods start from r²SCAN's electronic states, and only rVV10 has long-range dispersion. Nothing relaxes, so it's more than a desorption energy. It can't be measured."], "members": [{"member": "none: OH from atom 119, with 1 bond to Si", "r²SCAN": 6.36, "r²SCAN+rVV10": 6.45, "PBEsol": 6.7, "RPBE": 5.85, "HSE06": 6.3}, {"member": "1 in the cell, or 0.7 per nm²: H₂O from atom 133, with 0 bonds to the rest", "note": "Its own record lists doubts.", "r²SCAN": 0.78, "r²SCAN+rVV10": 0.87, "PBEsol": 0.78, "RPBE": 0.45, "HSE06": 0.68}], "agreement": {"margin": 0.1, "all methods": {"on_each_member's_sign": {"agree": 2, "disagree": 0}, "on_each_pair's_order": {"agree": 1, "disagree": 0}}, "r²SCAN+rVV10 against r²SCAN": {"on_each_member's_sign": {"agree": 2, "disagree": 0}, "on_each_pair's_order": {"agree": 1, "disagree": 0}, "mean_difference": 0.09, "mean_absolute_difference_as_percent_of_the_mean_size": 2.5, "mean_absolute_difference_in_changes_between_members_as_percent_of_their_mean_size": 0.0}, "PBEsol against r²SCAN": {"on_each_member's_sign": {"agree": 2, "disagree": 0}, "on_each_pair's_order": {"agree": 1, "disagree": 0}, "mean_difference": 0.17, "mean_absolute_difference_as_percent_of_the_mean_size": 4.8, "mean_absolute_difference_in_changes_between_members_as_percent_of_their_mean_size": 6.1}, "RPBE against r²SCAN": {"on_each_member's_sign": {"agree": 2, "disagree": 0}, "on_each_pair's_order": {"agree": 1, "disagree": 0}, "mean_difference": -0.42, "mean_absolute_difference_as_percent_of_the_mean_size": 11.8, "mean_absolute_difference_in_changes_between_members_as_percent_of_their_mean_size": 3.2}, "HSE06 against r²SCAN": {"on_each_member's_sign": {"agree": 2, "disagree": 0}, "on_each_pair's_order": {"agree": 1, "disagree": 0}, "mean_difference": -0.08, "mean_absolute_difference_as_percent_of_the_mean_size": 2.2, "mean_absolute_difference_in_changes_between_members_as_percent_of_their_mean_size": 0.7}}}]}